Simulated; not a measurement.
{"formula": "LiAgIrF6", "space_group": "C2/c", "property": "electric field gradients and quadrupole couplings", "method": {"name": "r²SCAN", "program": "dft", "known_error": "These runs use the DFT code's usual PAW data, as the ground state did."}, "notes": ["The gradients are for atoms at rest. Vzz is the tensor's principal value of largest size. A coupling is the size of eQVzz/h, for the isotope's tabulated quadrupole moment Q (Stone, IAEA, INDC(NDS)-0833, 2021). A site's number counts its element's sites in the structure's order.", "Spin–orbit coupling is left out, which can move the gradients at and beside Ir. In our tests it moved some heavy elements' by next to nothing, and Bi's in Bi₂Se₃ by over half.", "The gradients are those of the magnetic state, whose order, uneven filling of the orbitals or slight distortion can give a site a gradient or an asymmetry that the structure's symmetry forbids. Where it makes a site's atoms differ, the largest is given. An NQR line leaves out the hyperfine field of that order, which would split it.", "The gradient at Ir depends on how its open d shell is filled, which spin–orbit coupling, left out here, can change. In our tests on four salts of Fe with nearly degenerate d orbitals, the splittings were mostly 1.6 to 3 times too large.", "The remaining notes are on the crystal's structure and ground state.", "The magnetic orders were compared without spin–orbit coupling, which is strong on Ir, and can change which is lowest.", "r²SCAN can choose the wrong magnetic order, or give one to a crystal that really has none."], "caution": "The crystal's structure or ground state is in some doubt; see the notes after the results.", "values": {"sites": {"Li": {"Vzz_1e21_V_per_m2": 0.037, "asymmetry": 0.68, "isotope": "7Li", "quadrupole_coupling_size_MHz": 0.036, "highest_NQR_line_MHz": 0.019}, "Ag": {"Vzz_1e21_V_per_m2": -3.78, "asymmetry": 0.76}, "Ir": {"Vzz_1e21_V_per_m2": -39.8, "asymmetry": 0.12, "Vzz_axis": "at 86° to its shortest bond (to F)", "isotope": "191Ir", "quadrupole_coupling_size_MHz": 784, "highest_NQR_line_MHz": 393}, "F1": {"Vzz_1e21_V_per_m2": 16.0, "asymmetry": 0.62}, "F2": {"Vzz_1e21_V_per_m2": 15.5, "asymmetry": 0.29}, "F3": {"Vzz_1e21_V_per_m2": 17.2, "asymmetry": 0.3}}}, "structure": {"cell": {"a": 5.291, "b": 8.959, "c": 10.3, "beta": 90.47}, "sites": [["Li", "4e", 0, 0.3201, 0.25], ["Ag", "4a", 0, 0, 0], ["Ir", "4e", 0, 0.6602, 0.25], ["F", "8f", 0.1439, 0.4986, 0.352], ["F", "8f", 0.1716, 0.1924, 0.8554], ["F", "8f", 0.1856, 0.1698, 0.3539]], "relaxed_in": "r²SCAN", "starting_structure": "a calculated one from the Alexandria database"}, "ground_state": {"method": "r²SCAN", "program": "dft", "energy_above_hull_meV_per_atom": 11, "magnetic_order": "ferromagnetic", "kind_of_order_is_decided_in_this_method": false}, "notes_on_the_results": {"notes": ["By Löwdin's projections in the DFT code, Ir's d orbitals hold 6.76 electrons, and dxy + dx²−y² − (dxz + dyz)/2 − dz² is −0.63, with z along the axis of Vzz. These counts move charge from anions to cations, so they compare only between sites with like neighbours, and to about 0.03 electron. A positive imbalance makes Vzz more positive, but uneven p orbitals, which aren't counted, often outweigh it.", "The gradient at Ir is less sure than the known error says.", "The remaining notes are on the crystal's structure and ground state.", "The crystal's relaxation began in space group P-31c with 18 atoms in the primitive cell, and didn't keep that symmetry.", "The magnetic order is undecided, since the lowest states are too close to rank with confidence.", "The gap depends on the order: in r²SCAN and on the same k-points, another state, with opposed spins and no net moment, has a gap that is 0.12 eV wider.", "Without a U, the gap in r²SCAN of a compound with moments on an open d shell can be several times too narrow.", "We don't give the band gap with spin–orbit coupling, which is in doubt."]}, "run_times": {"this_property": ["r²SCAN single point with electric field gradients (18 atoms, 180 k-points, spin-polarised): 4.0 min on 4 vCPUs (Intel Xeon).", "r²SCAN single point (18 atoms, 180 k-points, spin-polarised): 75 s on 16 vCPUs (Intel Xeon).", "Together these used 36 vCPU-minutes."]}}